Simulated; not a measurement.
{"formula": "MnRhAs2", "space_group": "P-3m1", "property": "relaxed structure and formation energy", "method": {"name": "r²SCAN", "program": "dft", "known_error": "On magnetic metals in our tests, it missed measured formation enthalpies by 0.08 eV per atom and volumes by 2% on average. Its competing phases and elements may have used any of our builds. Put on one zero, their energies agreed within 0.13 meV per atom in nine of ten, but about one magnetic run in fifty ended in another state."}, "notes": ["A learned potential took the relaxation's first steps, and DFT finished it. No distortion of lower symmetry was looked for, except any that an order of spins or orbitals brings, so the crystal may be unstable against one.", "The hull is built from a list of measured and predicted phases of these elements, in the same method. Most of those were relaxed by a learned potential and then loosely by DFT, which in a few left the potential's cell as it was.", "In our tests the cohesive energies of 22 transition metals missed by 0.4 eV per atom on average, and a compound carries its elements' errors in proportion.", "The states at the Fermi level are averaged over about 0.1 eV.", "r²SCAN can give a metal moments that are too large, or that the real one lacks, and can choose the wrong order."], "caution": "Some of these results are doubtful; see the notes after them.", "structure": {"cell": {"a": 3.823, "c": 5.393}, "sites": [["Mn", "1a", 0, 0, 0], ["Rh", "1b", 0, 0, 0.5], ["As", "2d", "1/3", "2/3", 0.2717]], "relaxed_in": "r²SCAN", "before_relaxation": {"source": "a calculated one from the Open Quantum Materials Database", "space_group": "P2_1/m", "cell": {"a": 5.55, "b": 3.501, "c": 6.138, "beta": 90.03}, "sites": [["Mn", "2e", 0.0044, 0.25, 0.1937], ["Rh", "2e", 0.5013, 0.25, 0.2965], ["As", "2e", 0.1811, 0.25, 0.5804], ["As", "2e", 0.712, 0.25, 0.9195]]}}, "values": {"formation_energy_eV_per_atom": -0.461, "energy_above_hull_meV_per_atom": 57, "cohesive_energy_eV_per_atom": 4.06, "band_gap_eV": 0.0, "states_at_fermi_level_per_eV_per_atom": 0.34, "unenhanced_sommerfeld_coefficient_mJ_per_K2_per_mol_of_atoms": 0.81, "density_g_per_cm3": 7.49, "volume_Å3_per_atom": 17.06, "magnetic_order": "ferromagnetic", "kind_of_order_is_decided_in_this_method": false, "net_moment_μB_per_formula_unit": 4.2, "dimensions_of_bonding": 3, "is_polar": false, "nearest_neighbours_Å": {"Rh–As": 2.53, "Mn–As": 2.65}, "neighbours": {"Mn": "6 As at 2.65 Å and 2 Rh at 2.70 Å [MnAs₆ octahedron]", "Rh": "6 As at 2.53 Å and 2 Mn at 2.70 Å [RhAs₆ octahedron, angles 82 to 98°]", "As": "3 Rh at 2.53 Å and 3 Mn at 2.65 Å"}, "shortest_distances_of_other_pairs_Å": {"Mn–Mn": 3.82, "Rh–Rh": 3.82}, "lowest_mixture_of_other_formulas": [{"formula": "RhAs2", "space_group": "P2_1/c", "share_of_atoms": 0.375, "formation_energy_eV_per_atom": -0.568, "structure_is_from": "the Materials Project"}, {"formula": "MnRhAs", "space_group": "P-62m", "share_of_atoms": 0.375, "formation_energy_eV_per_atom": -0.518, "structure_is_from": "the Materials Project"}, {"formula": "MnAs", "space_group": "P6_3/mmc", "share_of_atoms": 0.25, "formation_energy_eV_per_atom": -0.446, "structure_is_from": "the Materials Project"}], "energy_above_that_mixture_meV_per_atom": 57}, "notes_on_the_results": {"notes": ["The crystal's relaxation moved far from the starting structure.", "The crystal's relaxation began in space group P2_1/m with 8 atoms in the primitive cell, and ended within 0.03 Å of the higher symmetry of space group P-3m1.", "Through its 6 As, Mn shares faces with 2 Rh, edges with 6 Mn, and corners with 12 Rh. Through its 6 As, Rh shares faces with 2 Mn, edges with 6 Rh, and corners with 12 Mn.", "The formation energy is relative to antiferromagnetic δ-Mn (lower in r²SCAN than its usual form), fcc Rh and black As (not its usual form).", "Another structure of this formula, one from OQMD in space group Pmc2_1, lies 18 meV per atom above the crystal.", "The magnetic order is undecided, since the lowest states are too close to rank with confidence."]}, "run_times": {"relaxation_and_ground_state": ["The learned potential PET-OMat, first guess at the structure, which DFT may not use (8 atoms): 12 s on 4 vCPUs (AMD EPYC).", "r²SCAN single point (8 atoms, 80 k-points, spin-polarised): 17 s on 4 vCPUs (AMD EPYC).", "r²SCAN single point, 26 runs (spin-polarised): from 6 s (8 atoms, 300 k-points, light settings) to 52 s (32 atoms, 96 k-points, light settings) on 16 vCPUs (AMD EPYC), summing to 7.0 min.", "r²SCAN relaxation, 11 runs (spin-polarised): from 22 s (8 atoms, 280 k-points, 5 steps) to 3.1 min (32 atoms, 192 k-points, 4 steps) on 16 vCPUs (AMD EPYC), summing to 11 min.", "r²SCAN single point with band energies (4 atoms, 3,179 k-points, bands at 880 k-points, spin-polarised): 27 s on 16 vCPUs (AMD EPYC).", "Together these used 5.0 vCPU-hours."]}}